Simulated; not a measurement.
{"formula": "Ag2InGa", "space_group": "R-3m", "property": "Bader charges", "method": {"name": "r²SCAN, with Bader's analysis of the density", "program": "our DFT code", "known_error": "In our tests on over 100 crystals, our DFT code's and VASP's mean charges of an element differed by 0.01 e in the median, and by about 0.3 e at most, in perchlorates, where our DFT code's match a calculation with all the electrons."}, "notes": ["A Bader charge is not an oxidation state: in a salt it's usually smaller, and in an alloy it also counts how the atoms share the space.", "Our own script averages the atoms' charges, and gives any maximum of the density on a bond between two like atoms of a non-metal or metalloid to those atoms.", "Electrons between the atoms, as in an electride, count as an atom's unless the density has a maximum there."], "values": {"mean_charges_e": {"Ag": -0.18, "In": 0.17, "Ga": 0.19}, "mean_basin_volumes_Å3": {"Ag": 19.3, "In": 20.5, "Ga": 16.7}}, "structure": {"cell": {"a": 3.106, "c": 27.215}, "sites": [["Ag", "6c", 0, 0, 0.2447], ["In", "3a", 0, 0, 0], ["Ga", "3b", 0, 0, 0.5]], "relaxed_in": "r²SCAN", "starting_structure": "a calculated one from the Alexandria database"}, "ground_state": {"method": "r²SCAN", "program": "our DFT code", "energy_above_hull_meV_per_atom": 90, "magnetic_order": "none"}, "run_times": {"this_property": ["Our DFT code, r²SCAN single point with Bader charges (4 atoms, 2,646 k-points): 24 s on 4 vCPUs (Intel Xeon)."]}}